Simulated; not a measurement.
{"formula": "Sr21Co14O43", "space_group": "P-1", "property": "Bader charges", "method": {"name": "r²SCAN+U (U = 2.3 eV on Co), with Bader's analysis of the density", "program": "our DFT code", "known_error": "In our tests on over 100 crystals, our DFT code's and VASP's mean charges of an element differed by 0.01 e in the median, and by about 0.3 e at most, in perchlorates, where our DFT code's match a calculation with all the electrons."}, "notes": ["Sites are numbered by element in the order of the structure's list, and are given only where an element's atoms differ by 0.05 e or more.", "A Bader charge is not an oxidation state: in a salt it's usually smaller, and in an alloy it also counts how the atoms share the space.", "Our own script averages the atoms' charges, and gives any maximum of the density on a bond between two like atoms of a non-metal or metalloid to those atoms.", "The remaining notes are on the crystal's structure and ground state.", "In our tests on oxides, the gap in r²SCAN with a U missed measured ones by 0.5 eV on average, and was about as often too wide as too narrow.", "r²SCAN+U can choose the wrong magnetic order, or give one to a crystal that really has none.", "With a U, an order of the d orbitals can distort a crystal far more than it really does."], "structure": {"cell": {"a": 8.659, "b": 11.728, "c": 11.761, "alpha": 116.95, "beta": 94.27, "gamma": 94.37}, "sites": [["Sr", "1a", 0, 0, 0], ["Sr", "2i", 0.0052, 0.1838, 0.8154], ["Sr", "2i", 0.1395, 0.71, 0.7109], ["Sr", "2i", 0.1421, 0.5345, 0.8935], ["Sr", "2i", 0.1443, 0.8951, 0.5345], ["Sr", "2i", 0.2816, 0.4321, 0.4316], ["Sr", "2i", 0.2893, 0.2495, 0.6085], ["Sr", "2i", 0.2897, 0.6086, 0.2518], ["Sr", "2i", 0.4249, 0.3265, 0.9632], ["Sr", "2i", 0.4333, 0.1452, 0.1438], ["Sr", "2i", 0.4332, 0.9652, 0.3285], ["Co", "2i", 0.0028, 0.4074, 0.595], ["Co", "2i", 0.1392, 0.3137, 0.1089], ["Co", "2i", 0.1417, 0.1076, 0.3114], ["Co", "2i", 0.285, 0.8241, 0.0374], ["Co", "2i", 0.2867, 0.0319, 0.8289], ["Co", "2i", 0.4291, 0.5439, 0.748], ["Co", "2i", 0.4307, 0.7447, 0.5434], ["O", "1g", 0, 0.5, 0.5], ["O", "2i", 0.0002, 0.3117, 0.6856], ["O", "2i", 0.0759, 0.7752, 0.9493], ["O", "2i", 0.0781, 0.4361, 0.2597], ["O", "2i", 0.0786, 0.2565, 0.4304], ["O", "2i", 0.0844, 0.9491, 0.7806], ["O", "2i", 0.1426, 0.0094, 0.4042], ["O", "2i", 0.1457, 0.4105, 0.0132], ["O", "2i", 0.2144, 0.9964, 0.1602], ["O", "2i", 0.2151, 0.165, 0.9966], ["O", "2i", 0.2273, 0.4889, 0.6644], ["O", "2i", 0.2298, 0.6665, 0.4895], ["O", "2i", 0.2821, 0.1306, 0.7354], ["O", "2i", 0.2868, 0.7435, 0.1373], ["O", "2i", 0.354, 0.7076, 0.8791], ["O", "2i", 0.3568, 0.8711, 0.6936], ["O", "2i", 0.3706, 0.3739, 0.2095], ["O", "2i", 0.3724, 0.2052, 0.3727], ["O", "2i", 0.4307, 0.841, 0.4465], ["O", "2i", 0.4315, 0.4483, 0.8434], ["O", "2i", 0.4903, 0.0792, 0.9117], ["O", "2i", 0.4997, 0.5938, 0.4189]], "relaxed_in": "r²SCAN+U (U = 2.3 eV on Co)", "starting_structure": "a calculated one from the Materials Project"}, "values": {"mean_charges_e": {"Sr": 1.6, "Co": 1.6, "O": -1.3}, "charges_of_unlike_sites_e": {"Co1": 1.68, "Co2": 1.58, "Co3": 1.57, "Co4": 1.57, "Co5": 1.59, "Co6": 1.58, "Co7": 1.6, "O1": -1.22, "O2": -1.33, "O3": -1.3, "O4": -1.29, "O5": -1.28, "O6": -1.28, "O7": -1.37, "O8": -1.38, "O9": -1.29, "O10": -1.29, "O11": -1.29, "O12": -1.23, "O13": -1.37, "O14": -1.3, "O15": -1.3, "O16": -1.25, "O17": -1.3, "O18": -1.23, "O19": -1.34, "O20": -1.37, "O21": -1.3, "O22": -1.27}, "mean_basin_volumes_Å3": {"Sr": 16.1, "Co": 8.7, "O": 13.8}}, "ground_state": {"method": "r²SCAN+U", "program": "our DFT code", "energy_above_hull_meV_per_atom": 11, "magnetic_order": "antiferromagnetic", "kind_of_order_is_decided_in_this_method": false}, "notes_on_the_results": {"notes": ["The remaining notes are on the crystal's structure and ground state.", "The crystal's relaxation began in space group C2/m with 78 atoms in the primitive cell, and didn't keep that symmetry."]}, "run_times": {"this_property": ["Our DFT code, r²SCAN+U single point with Bader charges (78 atoms, 24 k-points, spin-polarised): 9.8 min on 16 vCPUs (AMD EPYC)."]}}